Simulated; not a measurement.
{"formula": "Ba2Zn7F18", "space_group": "P-1", "property": "orbital make-up of the electronic states", "method": {"name": "r²SCAN, with Löwdin's projections of the states", "program": "our DFT code", "known_error": "In our tests on 61 crystals, our DFT code and VASP agreed within 0.05 eV on a centre and 1 point on a share nine times in ten, but another choice of orbitals often changes a share by 10 to 60% of itself, and typically moves a centre by 0.1 eV, or by 0.3 for an early metal's d and 0.7 for a metal's p."}, "notes": ["Our DFT code projects the states on free atoms' orbitals, made orthogonal by Löwdin's method, and our own script averages over energy, so counts and shares are approximate.", "A shell's centre is the mean energy of the middle 80% of its filled states, over all its element's atoms, and its marks are the means around their 10% and 90% points. Its count includes its share of the bonds, so a formally empty shell has one too.", "What a shell has below the lowest energy that is counted, as in the 2s bands of N, O and F, is left out, so its count can be short.", "In our tests against measurement (in arXiv:1505.05245 and arXiv:2007.11150), r²SCAN put the d states of Zn and Cd 1.6 to 3.2 eV too high.", "Energies are from the valence-band top, and states are counted down to −12 eV, or −17 for Ba 5p and Zn 3d. A shell may have gaps between its marks, so its centre is a mean and needn't be a level. Weight in a distant band can pull a mark far out, and the centre too.", "The shares of the highest filled and the lowest empty state are means over any states that are degenerate with them. Those within 0.3 eV can differ, since a flatter band nearby can outweigh that state.", "The empty d shell of Ba is projected on for the shares, and not for the counts.", "The d shell of Ba is wide enough to take in part of the neighbours' states, so its weight in the filled states can be too high.", "These states are calculated without spin–orbit coupling, which would split Ba 5p.", "The remaining notes are on the crystal's structure and ground state.", "The gap of a halide in r²SCAN is typically 25 to 35% too narrow, by our tests."], "caution": "Some of these results are doubtful; see the notes after them.", "values": {"filled_shells": {"Ba 5p": {"electrons_per_atom": 6.0, "centre_eV": -9.51, "lower_mark_eV": -9.6, "upper_mark_eV": -8.8}, "Zn 3d": {"electrons_per_atom": 10.0, "centre_eV": -2.9, "lower_mark_eV": -4.6, "upper_mark_eV": -0.7}, "F 2p": {"electrons_per_atom": 5.8, "centre_eV": -2.63, "lower_mark_eV": -4.8, "upper_mark_eV": -0.7}}, "shares_within_0.3_eV_of_the_valence_band_top_percent": {"F 2p": 59, "Zn 3d": 40, "the rest": 1}, "shares_within_0.3_eV_of_the_conduction_band_bottom_percent": {"F 2p": 6, "the rest": 94}, "shares_of_the_highest_filled_state_percent": {"F 2p": 60, "Zn 3d": 39, "the rest": 1}, "shares_of_the_lowest_empty_state_percent": {"F 2p": 4, "the rest": 96}}, "structure": {"cell": {"a": 7.015, "b": 7.298, "c": 7.484, "alpha": 94.25, "beta": 92.98, "gamma": 116.28}, "sites": [["Ba", "2i", 0.3152, 0.689, 0.1316], ["Zn", "1a", 0, 0, 0], ["Zn", "2i", 0.1792, 0.3804, 0.6941], ["Zn", "2i", 0.1913, 0.8717, 0.6794], ["Zn", "2i", 0.391, 0.2693, 0.3773], ["F", "2i", 0.0803, 0.283, 0.9299], ["F", "2i", 0.0925, 0.126, 0.263], ["F", "2i", 0.101, 0.6048, 0.7832], ["F", "2i", 0.1107, 0.7736, 0.4244], ["F", "2i", 0.2835, 0.0093, 0.9442], ["F", "2i", 0.2994, 0.1769, 0.6227], ["F", "2i", 0.3194, 0.5119, 0.4726], ["F", "2i", 0.4797, 0.561, 0.8233], ["F", "2i", 0.4982, 0.9264, 0.6838]], "relaxed_in": "r²SCAN", "starting_structure": "a measured one from the Crystallography Open Database"}, "ground_state": {"method": "r²SCAN", "program": "our DFT code", "energy_above_hull_meV_per_atom": 0, "magnetic_order": "none"}, "notes_on_the_results": {"notes": ["The highest energy at which Ba 5p holds most of the states is −9.44 eV, and the next band begins 3.85 eV above that.", "The rest of the states lies in shells that aren't named, such as most elements' outer s, or in no orbital, as between the atoms. At the conduction-band bottom it is so large that the named shells are a poor description. Most metals' empty p shells aren't projected on, so their neighbours' counts and shares take in part of that weight."]}, "run_times": {"this_property": ["Our DFT code, r²SCAN single point with density of states, 2 runs (27 atoms, 4×4×4 k-mesh, 648-point k-mesh for the density of states): 80 to 98 s each on 16 vCPUs (AMD EPYC).", "Of these, the runs added for the analysis of the shells (methods run: r²SCAN) used 26 vCPU-minutes.", "Of these, the runs added for the analysis of the band edges (methods run: r²SCAN) used 21 vCPU-minutes.", "A calculation may also rest on runs that weren't added for it."]}}